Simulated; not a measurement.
{"formula": "La3CuSiS7", "space_group": "P6_3", "property": "point defect", "of": {"defect": "N on S's site", "site": ["S", "6c", 0.1161, 0.5899, 0.2752]}, "method": {"name": "r²SCAN supercell at one k-point, searched from several starting structures in PBEsol, corrected for its size, and set against HSE06's band edges", "program": "VASP 6.6.1, with our DFT code for the band edges and the permittivity, and pydefect 0.10.1 for the correction", "known_error": "Twenty-four acceptors' levels were 0.26 eV from measured ones on average, and mostly too deep, and localised holes were up to 0.8 eV too deep; formation energies were 0.5 eV off for Schottky and Frenkel pairs, nearly all in halides, and a like calculation of neutral oxygen vacancies was 0.8 eV off."}, "notes": ["N₂ is taken as no richer than at 1000 K and 1 bar, and all else is at 0 K.", "The remaining notes are on the crystal's structure and ground state.", "r²SCAN puts Cu's and Ag's filled d levels too high, so such a compound's gap is typically 0.6 to 1.1 eV too narrow, and can close."], "caution": "Some of these results are doubtful; see the notes after them.", "structure": {"cell": {"a": 10.358, "c": 5.851}, "sites": [["La", "6c", 0.1233, 0.3568, 0], ["Cu", "2a", 0, 0, 0.0223], ["Si", "2b", "1/3", "2/3", 0.4138], ["S", "2b", "1/3", "2/3", 0.7732], ["S", "6c", 0.0843, 0.2466, 0.5135], ["S", "6c", 0.1161, 0.5899, 0.2752]], "relaxed_in": "r²SCAN", "starting_structure": "a calculated one from the Materials Project"}, "values": {"host_band_gap_eV": 2.67, "stable_charges": [1, 0, -1], "transition_levels": [{"charges": "+1/0", "above_valence_band_eV": null, "below_conduction_band_eV": null}, {"charges": "0/-1", "above_valence_band_eV": 0.65, "below_conduction_band_eV": 2.02, "kind": "hole localised at the defect"}], "formation_energy_with_fermi_level_at_valence_band_top_eV": {"+1": 2.74, "0": 2.82, "-1": 3.47}, "formation_energy_with_fermi_level_in_mid_gap_eV": 2.13, "growth_for_these_energies": {"favours_the_defect": "most", "chemical_potentials_from_elements_at_0_K_eV": {"N": -1.03, "S": -0.89}, "in_equilibrium_with": ["N₂ gas at 1000 K and 1 bar", "solid LaCuS₂ from our own calculations", "solid La₂S₃ from the Materials Project", "solid Si₃N₄ from the Materials Project"]}, "unpaired_electrons": {"+1": 0, "0": 1, "-1": 0}, "capture_of_a_carrier": {"charge_before": 0, "captures": "electron", "zero_phonon_line_eV": 2.02, "relaxation_energy_eV": 0.35, "mean_phonon_energy_meV": 25, "huang_rhys_factor": 14.2, "classical_barrier_to_nonradiative_capture_eV": 1.99, "emission_peak_if_radiative_eV": 1.67, "emission_width_at_300_K_eV": 0.33}}, "ground_state": {"method": "r²SCAN", "program": "our DFT code", "energy_above_hull_meV_per_atom": 0, "magnetic_order": "none"}, "notes_on_the_results": {"notes": ["Charges from +1 to −1 were calculated, in a supercell of 48 atoms whose images lie 10.4 Å apart. There, at one mean-value k-point, away from Γ, VASP relaxed 13 defect structures with PBEsol, and then, with r²SCAN, the best at each charge that the defect held. A relaxation stops, often at its first step in the second functional, once it is predicted to gain under 4 meV more in the first or 8 meV in the second, and that gain is counted. One that runs out of steps may have up to 50 meV left. The size correction (after Kumagai and Oba) uses a static permittivity of 14.1 to 15.8 by axis. Of three sites it is on the one that is lowest at a charge of −1, by 0.21 and 1.02 eV in PBEsol. Its other charges were started only there, and on another site its levels may differ.", "Aligned by the mean electrostatic potential, HSE06's valence-band top lies 0.49 eV below r²SCAN's, and its conduction-band bottom 0.14 eV above r²SCAN's, whose gap is 2.04 eV with the supercell's settings. Unless it is said below, a deep level stays put while those edges move, so its depth changes by that edge's shift.", "The level (+1/0) isn't settled, since if the localised hole comes out too deep, it comes out too near the valence band. The crossing (+1/−1) doesn't depend on that, and lies 0.36 eV above the valence-band top. At the level (0/−1) the hole is localised on a single Cu (one with 3 S neighbours). Its energy is taken from the orbital that it empties, in the distorted cell with that orbital filled, since r²SCAN would spread it out, and moves with the valence-band top from r²SCAN to HSE06.", "At a charge of −1, it has 1 Si at 1.69 Å and 2 La at 2.44 to 2.52 Å, where S had 1 Si at 2.14 Å and 3 La at 2.93 to 3.09 Å (of which 1 La is now 3.38 Å away), and lies 0.4 Å off the site. At a charge of +1, it has 1 Si at 1.69 Å, 1 S at 1.84 Å and 1 La at 2.39 Å, where S had 1 Si at 2.14 Å and 3 La at 2.93 to 3.09 Å (of which 2 La are now 3.79 to 4.57 Å away), and lies 1.4 Å off the site. At a charge of 0 the defect has the localised hole. 55% of its orbital is on one Cu, with 27% in all on three S nearby. The Cu's 3 bonds to S, of 2.23 to 2.28 Å, shorten by between 0.00 and 0.05 Å.", "At a charge of 0 the defect can capture an electron from the conduction-band bottom, which frees 2.02 eV. The atoms then move, by 2.4 amu^½ Å in mass-weighted distance, and give 0.35 eV to phonons, so the emission peaks at 1.67 eV. Of that relaxation, 0.16 eV is the correction for the cell's size, mostly for the ions' polarisation beyond it. The motion and its forces are only those within the cell. By the forces that set off that motion, the phonons' mean energy is 25 meV, and so the Huang–Rhys factor is 14. That makes the band 0.22 eV wide at half its height in the cold, and 0.33 eV at 300 K. The two states' parabolas cross 2.0 eV up, which is the classical barrier to capture without light. Any error in HSE06's gap passes into these energies. Stiff modes rule the phonons' mean energy, so the Huang–Rhys factor is a lower bound. In our tests in GaN, this method's emission peaks were 0.15 to 0.9 eV too low.", "Much of the conduction-band bottom lies on La, whose 4f levels r²SCAN misplaces, so the defect's levels are less sure than usual.", "By this method a hole also traps itself in the perfect crystal, by perhaps 0.19 eV, so no more than the rest of its depth binds it to the defect.", "These numbers aren't settled, and are only for information. Counted from the valence-band top, the runs put the level (+1/0) at 0.08 eV.", "The charge 0 is stable by only 0.29 eV, which is within this method's error, so it may not be stable at all. Only the nearest neighbours are listed, so longer bonds may be left out. HSE06 often makes so wide a gap too narrow, by a few tenths of an eV or, in the widest, by over 2 eV, so levels may lie further from one edge or both than is given, and one just inside the true gap may be missed. The edges' error also passes into the formation energies of charged states, and of those with a shallow or localised carrier."]}, "run_times": {"this_property": ["Our DFT code, r²SCAN single point (24 atoms, 36 k-points): 25 s on 4 vCPUs (AMD EPYC).", "Our DFT code, HSE06 single point with band energies (24 atoms, 36 k-points, bands at 2 k-points): 3.6 min on 32 vCPUs (AMD EPYC).", "Our DFT code, r²SCAN single point with band energies (24 atoms, 45 k-points, bands at 4 k-points): 33 s on 4 vCPUs (AMD EPYC).", "Our DFT code, r²SCAN DFPT Γ-point phonons, permittivity and Born charges with their ground state (24 atoms, 45 k-points, further k-points of its own for the field's response): 2.7 min on 16 vCPUs (AMD EPYC).", "pydefect, finite-size charge corrections, 25 runs: 2 to 6 s each on 4 vCPUs, summing to 76 s.", "Its runs, timed or not, include those on the perfect crystal, and any on an element, but not those behind its hull of competing phases."]}}